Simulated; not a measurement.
{"formula": "Ca3H5Br", "space_group": "Cmcm", "property": "Bader charges", "method": {"name": "r²SCAN, with Bader's analysis of the density", "program": "our DFT code", "known_error": "In our tests on over 100 crystals, our DFT code's and VASP's mean charges of an element differed by 0.01 e in the median, and by about 0.3 e at most, in perchlorates, where our DFT code's match a calculation with all the electrons."}, "notes": ["Sites are numbered by element in the order of the structure's list, and are given only where an element's atoms differ by 0.05 e or more.", "A Bader charge is not an oxidation state: in a salt it's usually smaller, and in an alloy it also counts how the atoms share the space.", "Our own script averages the atoms' charges, and gives any maximum of the density on a bond between two like atoms of a non-metal or metalloid to those atoms.", "The remaining notes are on the crystal's structure and ground state.", "The gap in r²SCAN is typically 20 to 30% too narrow, by our tests."], "structure": {"cell": {"a": 3.752, "b": 12.339, "c": 10.989}, "sites": [["Ca", "4c", 0, 0.087, 0.25], ["Ca", "8f", 0, 0.3759, 0.0375], ["H", "4a", 0, 0, 0], ["H", "8f", 0, 0.1928, 0.0658], ["H", "8f", 0, 0.4569, 0.6419], ["Br", "4c", 0, 0.8328, 0.25]], "relaxed_in": "r²SCAN", "starting_structure": "a calculated one from the Alexandria database"}, "values": {"mean_charges_e": {"Ca": 1.49, "H": -0.73, "Br": -0.83}, "charges_of_unlike_sites_e": {"Ca1": 1.53, "Ca2": 1.48}, "mean_basin_volumes_Å3": {"Ca": 13.3, "H": 10.8, "Br": 33.1}}, "ground_state": {"method": "r²SCAN", "program": "our DFT code", "energy_above_hull_meV_per_atom": 21, "magnetic_order": "none"}, "run_times": {"this_property": ["Our DFT code, r²SCAN single point with Bader charges (18 atoms, 180 k-points): 20 s on 4 vCPUs (Intel Xeon)."]}}